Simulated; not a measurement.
{"formula": "YAg6Al2", "space_group": "P4/mmm", "property": "Bader charges", "method": {"name": "r²SCAN, with Bader's analysis of the density", "program": "our DFT code", "known_error": "In our tests on over 100 crystals, our DFT code's and VASP's mean charges of an element differed by 0.01 e in the median, and by about 0.3 e at most, in perchlorates, where our DFT code's match a calculation with all the electrons."}, "notes": ["Sites are numbered by element in the order of the structure's list, and are given only where an element's atoms differ by 0.05 e or more.", "A Bader charge is not an oxidation state: in a salt it's usually smaller, and in an alloy it also counts how the atoms share the space.", "Our own script averages the atoms' charges, and gives any maximum of the density on a bond between two like atoms of a non-metal or metalloid to those atoms.", "Electrons between the atoms, as in an electride, count as an atom's unless the density has a maximum there."], "caution": "Some of these results are doubtful; see the notes after them.", "values": {"mean_charges_e": {"Y": 1.66, "Ag": -0.45, "Al": null}, "charges_of_unlike_sites_e": {"Ag1": -0.04, "Ag2": -0.04, "Ag3": -0.65}, "mean_basin_volumes_Å3": {"Y": 17.4, "Ag": 20.1, "Al": 14.0}, "electrons_outside_the_atoms_per_formula_unit": null}, "structure": {"cell": {"a": 4.247, "c": 9.363}, "sites": [["Y", "1a", 0, 0, 0], ["Ag", "1b", 0, 0, 0.5], ["Ag", "1d", 0.5, 0.5, 0.5], ["Ag", "4i", 0, 0.5, 0.2907], ["Al", "2h", 0.5, 0.5, 0.1333]], "relaxed_in": "r²SCAN", "starting_structure": "a calculated one from the Alexandria database"}, "ground_state": {"method": "r²SCAN", "program": "our DFT code", "energy_above_hull_meV_per_atom": 58, "magnetic_order": "none"}, "notes_on_the_results": {"notes": ["The density has maxima away from the nuclei, whose 0.49 electrons per formula unit belong to no atom.", "Some are so faint that a small change of the density could remove them. Al has +0.76 e with them and about +0.52 without, so its charge is not settled."]}, "run_times": {"this_property": ["Our DFT code, r²SCAN single point with Bader charges (9 atoms, 576 k-points): 28 s on 4 vCPUs (AMD EPYC)."]}}